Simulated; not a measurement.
{"formula": "Ba3(BO3)P", "space_group": "P6_3/mmc", "property": "lattice thermal conductivity", "of": {"temperature_K": 600}, "method": {"name": "the phonons' Boltzmann equation with three-phonon, four-phonon and isotope scattering, and wave-like tunnelling between branches, on forces from r²SCAN", "program": "The DFT code, phono3py 4.13 and FourPhonon 1.3, with our own scripts for the force constants", "known_error": "In our tests near 300 K, some in PBEsol, crystals that were too anharmonic for this method or had imaginary modes came out at 0.3 to 4 times the measured value."}, "notes": ["An element's sites are numbered in the order in which the structure lists them.", "Wavevectors q are in the reciprocal axes of the conventional cell.", "The remaining notes are on the crystal's structure and ground state.", "The gap in r²SCAN is typically 20 to 30% too narrow, by our tests."], "caution": "Some of these results are doubtful; see the notes after them.", "values": {"conductivity_W_per_m_K": null}, "structure": {"cell": {"a": 5.515, "c": 13.615}, "sites": [["Ba", "2b", 0, 0, 0.25], ["Ba", "4f", "1/3", "2/3", 0.5989], ["B", "2c", "1/3", "2/3", 0.25], ["P", "2a", 0, 0, 0], ["O", "6h", 0.4785, 0.957, 0.25]], "relaxed_in": "r²SCAN", "starting_structure": "a measured one from the Crystallography Open Database"}, "ground_state": {"method": "r²SCAN", "program": "dft", "energy_above_hull_meV_per_atom": 0, "magnetic_order": "none"}, "notes_on_the_results": {"notes": ["The conductivity isn't settled, since at 600 K the calculated widths of its phonons are on average 9.6% of their frequencies, and we trust this perturbation theory only up to 8%. Without four-phonon scattering, whose calculated rates are unsure once they are so high, the mean width would be 5.9%. The fitted force constants give no imaginary phonon.", "The solution itself came to 0.94 W/(m K), as a mean over directions. That and the figures below may be far off, and count as no values. In our tests, crystals that were too anharmonic mostly came out at 0.4 to 0.9 times their measured conductivities, but CuI at 4 times. The force constants were fitted to the forces in 54 randomly displaced supercells, with Born charges found by perturbation theory with r²SCAN.", "By direction, the solution came to 1.02 W/(m K) in the plane of a and b, and 0.78 along c.", "The heat capacity is 1.69 MJ/(m³ K). In displacements as large as classical thermal motion's, the cubic forces are 22% of the harmonic ones. The strongest bonds set that figure, which says little of a loosely held atom. Over all the modes, most of which carry little heat, the phonons' widths are on average 9.6% of their frequencies, and would be 5.9% without four-phonon scattering. Four-phonon collisions make 20% of the scattering of those that carry the heat.", "Half of the heat is carried by phonons below 40 cm⁻¹, and nine tenths below 221, in a spectrum that reaches 1245 and whose widest gap runs from 278 to 574. Half is carried by free paths of over 12 nm, in modes that hold 0.63% of the heat capacity. Half is carried by phonons that are faster than 2.1 km/s, and half by those that live longer than 4.6 ps. These medians follow whichever modes still carry the heat, so more scattering can raise them.", "By frequency, in steps of 100 cm⁻¹ from zero, the shares of the heat are 79, 10, 5, 0, 0 and 5%, with 1% above 600. By branch, counted from the lowest at each wavevector, the first 6 carry 21, 19, 19, 5, 5 and 3%, and the other 42 together 29%.", "These are the 8 modes with the largest shares of the heat on this mesh of 405 wavevectors, each with its number of equivalent wavevectors, its frequency, speed and lifetime, and their joint share: branch 1 at q = (1/9, 0, 0), ×6, 17 cm⁻¹, 2.1 km/s, 33 ps, 7.1%; branch 3 at q = (1/9, 0, 1/5), ×12, 41 cm⁻¹, 4.0 km/s, 4.7 ps, 5.9%; branch 2 at q = (1/9, 0, 1/5), ×12, 24 cm⁻¹, 2.5 km/s, 11 ps, 5.5%; branch 3 at q = (1/9, 0, 0), ×6, 37 cm⁻¹, 4.5 km/s, 5.3 ps, 5.2%; branch 2 at q = (1/9, 0, 0), ×6, 22 cm⁻¹, 2.6 km/s, 14 ps, 4.9%; branch 1 at q = (1/9, 0, 1/5), ×12, 21 cm⁻¹, 2.0 km/s, 13 ps, 4.1%; branch 2 at q = (0, 0, 1/5), ×2, 11 cm⁻¹, 2.3 km/s, 64 ps, 3.3%; branch 1 at q = (0, 0, 1/5), ×2, 11 cm⁻¹, 2.3 km/s, 64 ps, 3.3%. The modes nearest Γ also stand for the longer waves that the mesh misses, so their shares, and those of the lowest frequencies, depend on the mesh. The four-phonon rates are sampled at random, so the lifetime and share of a mode that is scattered mostly that way can be far off.", "It would be 29% higher without four-phonon scattering, 2% higher with one isotope of each element, and the same by relaxation times, which treat every collision as resisting the flow. Tunnelling between modes gives 24% of it, or 0.22 W/(m K), which is left out of the shares of the heat above. Our own correction for the longest sound waves, which phono3py's mesh samples poorly, gives 12% of the conductivity. In grains of 100 nm, whose walls scatter every phonon, it is 0.80 W/(m K), or 85% as much. Of the heat in those grains, tunnelling aside, half is carried below 42 cm⁻¹ and nine tenths below 236, and the lowest three branches carry 51%. With the bulk crystal's tunnelling, the conductivity within such a grain is 0.89 W/(m K) along a, 0.89 along b and 0.62 along c. Tunnelling isn't calculated again for the mean values without four-phonon scattering, with one isotope of each element and in grains, but is held at 0.22 W/(m K).", "By the fitted force constants, the lowest optical mode at Γ is 47 cm⁻¹, moving the atoms mostly perpendicular to c, with 86% of its kinetic energy on Ba (48% on Ba2 and 38% on Ba1) and 11% on O; and the lowest mode of the waves that double the cell, at A, is 28 cm⁻¹, moving the atoms mostly perpendicular to c, with 83% of its kinetic energy on Ba (55% on Ba2 and 28% on Ba1). Under 40 cm⁻¹ the fit can be off by tens of cm⁻¹, and can hide a weak instability.", "At 600 K its phonons are strongly damped. Heat then also shifts their frequencies, which is left out, and can change the value by a third or more.", "A separate calculation of its harmonic spectrum, by frozen waves, found no imaginary mode at its own wavevectors."]}, "run_times": {"this_property": ["Drawing of randomly displaced supercells: 1 s on 4 vCPUs (AMD EPYC).", "r²SCAN single point, 58 runs: from 8 s (64 atoms, 3 k-points) to 42 s (80 atoms, 2×2×2 k-mesh) on 16 vCPUs (AMD EPYC), summing to 18 min.", "r²SCAN DFPT permittivity and Born charges with their ground state (16 atoms, 50 k-points, further k-points of its own for the field's response): 30 s on 16 vCPUs (AMD EPYC).", "phono3py and FourPhonon, phonon Boltzmann transport with three-phonon scattering and randomly sampled four-phonon processes, after a fit of force constants to given forces (16 atoms, 405 three-phonon q-points): 1.8 min on 16 vCPUs (AMD EPYC).", "Together these used 5.3 vCPU-hours."]}}